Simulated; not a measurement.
{"formula": "Co2Al5", "space_group": "P6_3/mmc", "property": "a calculation that gave no result", "of": {"calculation": "a search for hops in a learned potential", "settings": {"ion": "Al", "by": "interstitial"}}, "method": {"name": "a search for hops in a learned potential, for the crystal as relaxed in r²SCAN", "program": "UPET 0.3.1, and the DFT code"}, "structure": {"cell": {"a": 7.613, "c": 7.52}, "sites": [["Co", "2c", "1/3", "2/3", 0.25], ["Co", "6h", 0.8731, 0.7462, 0.25], ["Al", "2a", 0, 0, 0], ["Al", "6h", 0.5318, 0.0636, 0.25], ["Al", "12k", 0.1938, 0.3876, 0.061]], "relaxed_in": "r²SCAN", "starting_structure": "a measured one from the Crystallography Open Database"}, "ground_state": {"method": "r²SCAN", "program": "dft", "energy_above_hull_meV_per_atom": 0, "magnetic_order": "none"}, "notes_on_the_results": {"notes": ["No barrier is given for interstitial Al, since the search in the learned potential failed to reach the saddle of a hop that may decide the barrier, and a second search, in PET-OMat, gave no sound path either. So DFT had no sound path to calculate. The search ran in the learned potential PET-MAD, in a supercell of 84 atoms that repeats every 10.7 Å, with the crystal's lattice held. The interstitial and its saddles were then relaxed again in a cell of 168 atoms (13.2 Å), whose energies are given. The interstitial is at (0.67, 0.33, 0.09), with 4 Co at 2.43 to 2.84 Å and 6 Al at 2.49 Å. Energies are counted from the interstitial's lowest form. The lowest hops are one of 2.39 Å along c, with its saddle at 1.34 eV; one in which 2 atoms move together, by 3.83 and 2.16 Å, at 1.97 eV; one in which 2 atoms move, but not in step, by 4.63 and 2.16 Å, at 1.98 eV; one in which 2 atoms move together, by 3.98 and 3.83 Å, at 1.98 eV; one of 4.59 Å along ⟨2 −2 1⟩, at 2.02 eV. Of 12 candidate hops, 10 were followed to a saddle. As the potential relaxes them, without DFT, the hops that it followed to a saddle cross the crystal in all three directions at 1.97 eV, which is at best an upper limit. That figure doesn't count as a value. Halfway along, and roughly relaxed by the potential in the smaller cell, one hop whose saddle wasn't reached lies at 0.95 eV (though its saddle is probably over 1.57). The search broke down there, so that is no result. Its band had its highest image at 2.09 eV when given up, which is no result either. The search was then repeated with PET-OMat as the potential. As the potential relaxes them, without DFT, the hops that it followed to a saddle cross the crystal along c at 0.87 eV, which is at best an upper limit. That figure doesn't count as a value. Halfway along, and roughly relaxed by the potential in the smaller cell, one hop whose saddle wasn't reached lies at 0.27 eV. The search broke down there, so that is no result. Its band had its highest image at 4.37 eV when given up, which is no result either. Every barrier, place, length and energy here, but the perfect crystal's, comes from structures that the learned potential relaxed and DFT didn't. Fixed settings of the search for hops, unless a run says otherwise: BFGS relaxes the defect's forms to 0.015 eV/Å or for 150 steps, whichever comes first. Each hop is first relaxed halfway along, in up to 5 of the roomiest ways past the atoms in between. Only hops that may bear on a barrier, and a few more, get a band, by one of those ways. Another way gets one only if its middle lies below that band's top, so a lower way can be missed. A band starts with 5 to 9 images between its ends, and has springs of 1 eV/Å² and the improved tangent. FIRE moves it to 0.3 eV/Å or for 25 steps, and then, with its top image climbing and looser limits for the others, to 0.04 eV/Å or for 80 steps. A band that passes a resting place is split there. A top image that hasn't settled is then moved on its own, by BFGS. A hop is given up if its ends relax to other places, if over 0.12 eV/Å is left on its top image, or if an atom jumps over 2.2 Å between images. In a larger cell BFGS relaxes each form and saddle to 0.01 eV/Å or for 110 steps, with a saddle kept from moving along its band. Any band still running 120 minutes into the search is stopped, and so is any relaxation at 180 minutes. Within one search, any second potential only recalculates the energies, with no atom moved, and its figures aren't given here."]}, "run_times": {"this_calculation": ["The learned potential PET-MAD, relaxations and nudged elastic bands for an interstitial's hops, then single points of the smaller cell in PET-OMat (85 atoms, at least 10 paths, minima and saddles relaxed again with 169 atoms): 61 min on 16 vCPUs (Intel Xeon).", "The learned potential PET-OMat, relaxations and nudged elastic bands for an interstitial's hops, then single points of the smaller cell in PET-MAD (85 atoms, at least 17 paths, minima and saddles relaxed again with 169 atoms): 55 min on 16 vCPUs (Intel Xeon).", "Together these used 31 vCPU-hours."]}}